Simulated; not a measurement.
{"formula": "AgAl5Po8", "space_group": "C2", "property": "orbital make-up of the electronic states", "method": {"name": "r²SCAN+rVV10, with Löwdin's projections of the states", "program": "our DFT code", "known_error": "In our tests on 61 crystals, our DFT code and VASP agreed within 0.05 eV on a centre and 1 point on a share nine times in ten, but another choice of orbitals often changes a share by 10 to 60% of itself, and typically moves a centre by 0.1 eV, or by 0.3 for an early metal's d and 0.7 for a metal's p."}, "notes": ["Our DFT code projects the states on free atoms' orbitals, made orthogonal by Löwdin's method, and our own script averages over energy, so counts and shares are approximate.", "A shell's centre is the mean energy of the middle 80% of its filled states, over all its element's atoms, and its marks are the means around their 10% and 90% points. Its count includes its share of the bonds, so a formally empty shell has one too.", "Energies are from the valence-band top, and states are counted down to −12 eV, or −17 for Al 3p and Po 6p. A shell may have gaps between its marks, so its centre is a mean and needn't be a level. Weight in a distant band can pull a mark far out, and the centre too.", "The shares of the highest filled and the lowest empty state are means over any states that are degenerate with them. Those within 0.3 eV can differ, since a flatter band nearby can outweigh that state.", "These states are calculated without spin–orbit coupling, which would split Po 6p, and could mix or swap the make-up of the band edges.", "The remaining notes are on the crystal's structure and ground state.", "Nearly all the compounds of Po from which the hull is built are copies of like elements' compounds, so a missing competing phase is likelier than usual.", "Without spin–orbit coupling, the gap in r²SCAN+rVV10 of a compound of Pb, Bi or Po can be far wider than the real one, as it is in PbTe and Bi₂Te₃.", "With spin–orbit coupling a gap in r²SCAN+rVV10 is usually too narrow, so it needn't be nearer the real one than the gap without."], "caution": "Some of these results are doubtful; see the notes after them.", "structure": {"cell": {"a": 8.792, "b": 12.245, "c": 8.817, "beta": 90.37}, "sites": [["Ag", "2a", 0, 0, 0], ["Al", "2a", 0, 0.4814, 0], ["Al", "2b", 0, 0.0095, 0.5], ["Al", "2b", 0, 0.4934, 0.5], ["Al", "4c", 0.2364, 0.2453, 0.2513], ["Po", "4c", 0.0108, 0.6277, 0.2474], ["Po", "4c", 0.0291, 0.1374, 0.7443], ["Po", "4c", 0.2428, 0.8639, 0.4791], ["Po", "4c", 0.2492, 0.3545, 0.9851]], "relaxed_in": "r²SCAN+rVV10", "starting_structure": "a guess, made by putting other elements into another crystal's structure, with its cell estimated from like compounds, by learned potentials and a fit to DFT's volumes"}, "values": {"filled_shells": {"Ag 4d": {"electrons_per_atom": 9.9, "centre_eV": -3.8, "lower_mark_eV": -4.2, "upper_mark_eV": -2.3}, "Al 3p": {"electrons_per_atom": 1.8, "centre_eV": -4.43, "lower_mark_eV": -13.2, "upper_mark_eV": -1.5}, "Po 6p": {"electrons_per_atom": 4.3, "centre_eV": -2.66, "lower_mark_eV": -5.3, "upper_mark_eV": -0.8}}, "shares_within_0.3_eV_of_the_valence_band_top_percent": {"Po 6p": 83, "Ag 4d": 7, "Al 3p": 4, "the rest": 5}, "shares_within_0.3_eV_of_the_conduction_band_bottom_percent": {"Po 6p": 33, "Al 3p": 12, "the rest": 54}, "shares_of_the_highest_filled_state_percent": {"Po 6p": 85, "Ag 4d": 7, "Al 3p": 2, "the rest": 6}, "shares_of_the_lowest_empty_state_percent": {"Po 6p": 32, "Al 3p": 7, "the rest": 61}}, "ground_state": {"method": "r²SCAN+rVV10", "program": "our DFT code", "energy_above_hull_meV_per_atom": 13, "magnetic_order": "none"}, "notes_on_the_results": {"notes": ["At the conduction-band bottom the band is so light that few k-points lie near it, so the shares within 0.3 eV of it may be off by 10 points.", "The rest of the states lies in shells that aren't named, such as most elements' outer s, or in no orbital, as between the atoms. At the conduction-band bottom it is so large that the named shells are a poor description. Most metals' empty p shells aren't projected on, so their neighbours' counts and shares take in part of that weight."]}, "run_times": {"this_property": ["Our DFT code, r²SCAN+rVV10 single point with density of states (14 atoms, 4×4×4 k-mesh, 448-point k-mesh for the density of states): 2.6 min on 16 vCPUs (Intel Xeon)."]}}